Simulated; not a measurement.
{"formula": "La2Ir3AgSn4", "space_group": "P-4m2", "property": "electric field gradients and quadrupole couplings", "method": {"name": "r²SCAN", "program": "dft", "known_error": "These runs use's own PAW data, which differ from the ground state's."}, "notes": ["The gradients are for atoms at rest. Vzz is the tensor's principal value of largest size. A coupling is the size of eQVzz/h, for the isotope's tabulated quadrupole moment Q (Stone, IAEA, INDC(NDS)-0833, 2021). A site's number counts its element's sites in the structure's order.", "Spin–orbit coupling is left out, which can move the gradients at and beside Ir and Sn. In our tests it moved some heavy elements' by next to nothing, and Bi's in Bi₂Se₃ by over half."], "caution": "Some of these results are doubtful; see the notes after them.", "structure": {"cell": {"a": 4.561, "c": 10.844}, "sites": [["La", "2g", 0, 0.5, 0.2556], ["Ir", "1a", 0, 0, 0], ["Ir", "2g", 0, 0.5, 0.6278], ["Ag", "1b", 0.5, 0.5, 0], ["Sn", "1c", 0.5, 0.5, 0.5], ["Sn", "1d", 0, 0, 0.5], ["Sn", "2g", 0, 0.5, 0.866]], "relaxed_in": "r²SCAN", "starting_structure": "a calculated one from the Alexandria database"}, "values": {"sites": {"La": {"Vzz_1e21_V_per_m2": 6.85, "asymmetry": 0.55, "isotope": "139La", "quadrupole_coupling_size_MHz": 34.1, "highest_NQR_line_MHz": 7.08}, "Ir1": {"Vzz_1e21_V_per_m2": -9.51, "asymmetry": 0.0, "Vzz_axis": "along c", "isotope": "191Ir", "quadrupole_coupling_size_MHz": 188, "highest_NQR_line_MHz": 93.8}, "Ir2": {"Vzz_1e21_V_per_m2": 2.04, "asymmetry": 0.1, "Vzz_axis": "at right angles to c", "isotope": "191Ir", "quadrupole_coupling_size_MHz": 40.2, "highest_NQR_line_MHz": 20.1}, "Ag": {"Vzz_1e21_V_per_m2": 4.82, "asymmetry": 0.0}, "Sn1": {"Vzz_1e21_V_per_m2": -7.21, "asymmetry": 0.0}, "Sn2": {"Vzz_1e21_V_per_m2": -7.34, "asymmetry": 0.0}, "Sn3": {"Vzz_1e21_V_per_m2": 9.1, "asymmetry": 0.41}}}, "ground_state": {"method": "r²SCAN", "program": "dft", "energy_above_hull_meV_per_atom": 40, "magnetic_order": "none"}, "notes_on_the_results": {"notes": ["At Ir2, a coarser mesh of k-points changes the gradient by 11%.", "By Löwdin's projections in the DFT code, Ir1's d orbitals hold 8.24 electrons, and dxy + dx²−y² − (dxz + dyz)/2 − dz² is −0.10, with z along the axis of Vzz; Ir2's d orbitals hold 8.24 electrons, and dxy + dx²−y² − (dxz + dyz)/2 − dz² is +0.02, with z along the axis of Vzz. These counts move charge from anions to cations, so they compare only between sites with like neighbours, and to about 0.03 electron. A positive imbalance makes Vzz more positive, but uneven p orbitals, which aren't counted, often outweigh it.", "The gradient at Ir1 and Ir2 is less sure than the known error says.", "At La, Ag, Sn1, Sn2 and Sn3, a coarser mesh of k-points may change the gradient by up to a quarter, or by 0.04 × 10²¹ V/m² where it is small."]}, "run_times": {"this_property": ["r²SCAN single point with electric field gradients (10 atoms, 1,690 k-points): 4.1 min on 4 vCPUs (Intel Xeon).", "r²SCAN single point with electric field gradients on a coarser k-mesh as a check (10 atoms, 784 k-points): 89 s on 4 vCPUs (Intel Xeon).", "r²SCAN single point (10 atoms, 384 k-points): 50 s on 4 vCPUs (AMD EPYC).", "Together these used 26 vCPU-minutes."]}}